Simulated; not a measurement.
{"formula": "Ca2CrO4Cl", "space_group": "Pbcm", "property": "Bader charges", "method": {"name": "r²SCAN+U (U = 1 eV on Cr), with Bader's analysis of the density", "program": "our DFT code", "known_error": "In our tests on over 100 crystals, our DFT code's and VASP's mean charges of an element differed by 0.01 e in the median, and by about 0.3 e at most, in perchlorates, where our DFT code's match a calculation with all the electrons."}, "notes": ["A Bader charge is not an oxidation state: in a salt it's usually smaller, and in an alloy it also counts how the atoms share the space.", "Our own script averages the atoms' charges, and gives any maximum of the density on a bond between two like atoms of a non-metal or metalloid to those atoms.", "The remaining notes are on the crystal's structure and ground state.", "r²SCAN+U can choose the wrong magnetic order, or give one to a crystal that really has none."], "caution": "The crystal's structure or ground state is in some doubt; see the notes after the results.", "values": {"mean_charges_e": {"Ca": 1.64, "Cr": 2.08, "Cl": -0.81, "O": -1.13}, "mean_basin_volumes_Å3": {"Ca": 12.2, "Cr": 7.5, "Cl": 29.7, "O": 14.9}}, "structure": {"cell": {"a": 6.238, "b": 7.099, "c": 10.962}, "sites": [["Ca", "4c", 0.1192, 0.25, 0], ["Ca", "4d", 0.3602, 0.5294, 0.25], ["Cr", "4c", 0.6227, 0.25, 0], ["Cl", "4d", 0.0254, 0.8261, 0.25], ["O", "8e", 0.2104, 0.5693, 0.0333], ["O", "8e", 0.4565, 0.2368, 0.6227]], "relaxed_in": "r²SCAN+U (U = 1 eV on Cr)", "starting_structure": "a measured one from the Crystallography Open Database"}, "ground_state": {"method": "r²SCAN+U", "program": "our DFT code", "energy_above_hull_meV_per_atom": 0, "magnetic_order": "ferromagnetic", "kind_of_order_is_decided_in_this_method": false}, "notes_on_the_results": {"notes": ["The remaining notes are on the crystal's structure and ground state.", "The magnetic order is undecided, since the lowest states are too close to rank with confidence.", "The gap depends on the order: in r²SCAN+U and on the same k-points, another state, with opposed spins and no net moment, has a gap that is 0.06 eV wider.", "In our tests on oxides of tetravalent or pentavalent Cr, so narrow a gap in r²SCAN with a U was typically a quarter of HSE06's. So it may be several times too narrow, though the only one that we could set against measurement was too wide."]}, "run_times": {"this_property": ["Our DFT code, r²SCAN+U single point with Bader charges (32 atoms, 100 k-points, spin-polarised): 66 s on 16 vCPUs (AMD EPYC)."]}}